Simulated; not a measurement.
{"formula": "BaNi2P4", "space_group": "I4/mmm", "property": "core-level shift in X-ray photoemission", "of": {"line": "Ni 2p", "reference": "NiAl, in space group 221"}, "method": {"name": "r²SCAN without spin–orbit coupling, with a core electron lifted to the Fermi level on one atom in a supercell of 28 atoms, and the valence electrons relaxed (ΔSCF). Our own script subtracts the reference crystal's result", "program": "VASP 6.6.1", "known_error": "In our tests on 43 lines of metals it missed the measured shifts by 0.3 eV on average, and Pd's and Pt's in intermetallics were about 0.6 too high."}, "notes": ["A positive shift is a higher binding energy than the reference's. The initial-state part is from the level's depth in the ground state, and the screening part is positive where the hole is screened less well than in the reference. Satellites, vibrations and surfaces are left out.", "The level's depth is from the crystal's own cell, and the screening part from two runs of the supercell with the same settings, with the hole and without. There the hole's atom is a species of its own, and the others may have softer PAW files.", "The reference was calculated at its measured structure."], "structure": {"cell": {"a": 6.538, "c": 5.744}, "sites": [["Ba", "2a", 0, 0, 0], ["Ni", "4d", 0, 0.5, 0.25], ["P", "8j", 0.257, 0.5, 0]], "relaxed_in": "r²SCAN", "starting_structure": "a calculated one from the Materials Project"}, "values": {"binding_energy_from_the_fermi_level_eV": 852.84, "binding_energy_shift_eV": 0.04, "initial_state_part_eV": 0.15, "screening_part_eV": -0.1, "counted_from": "the Fermi level", "reference_counted_from": "the Fermi level"}, "ground_state": {"method": "r²SCAN", "program": "our DFT code", "energy_above_hull_meV_per_atom": 0, "magnetic_order": "none"}, "run_times": {"this_property": ["VASP, r²SCAN ground state with its core levels, 2 runs: 33 s (2 atoms, 8,788 k-points) and 60 s (7 atoms, 9×9×9 k-mesh) on 16 vCPUs.", "VASP, r²SCAN ΔSCF core-level binding energy from a ground state and a core-hole run, 2 runs: 3.7 min (32 atoms, 4×4×4 k-mesh) and 13 min (28 atoms, 75 k-points) on 16 vCPUs (AMD EPYC).", "Together these used 4.8 vCPU-hours.", "Its runs, timed or not, include those on its reference."]}}